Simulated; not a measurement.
{"subject": "A step of wet etching: the Si–O bond of Si(CH₃)₂–O in the ring Si(CH₃)₂O(SiH₂O)₂, attacked in water by HF with H₃O⁺, with 3 further water molecules", "context": "The cluster is a free molecule that stands for one site of a low-k organosilicate, with no lattice to hold it. The etchant is met in acidified HF. Clusters and etchants are crossed systematically, so this needn't be a workable etch, and one step's rate isn't a film's etch rate.", "cluster_smiles": "C[Si:1]1(C)O[SiH2]O[SiH2][O:2]1", "etchant_smiles": "[FH:3].[OH3+]", "numbered_atoms": "1 is the centre, 2 leaves it, and 3 or an atom like it attacks. Protons on N, O, S and halogens are free to move, so the names are of the starting forms.", "total_charge": 1, "method": {"search": "A learned potential (OrbMol-v2), with a correction for the solvent that we fitted to DFT, searched at random for the complexes, intermediates and saddles, with protons passing directly or by way of the other molecules. It kept only paths on which the named etchant breaks the named bond, though a water may bind the centre too, and which leave the cluster's other bonds whole. So an attack by another of the molecules, on another bond or on a capping group may be faster. Most of that search ran on a quicker network that we taught to copy the potential, which then refined the lowest. All structures are closed shells, so no path by way of radicals, or of the solid's own electrons and holes, was searched.", "structures_and_vibrations": "B3LYP-D4 in PySCF, in a C-PCM continuum of water with SMD's radii (but at least 2 Å for metals), then converged the lowest candidates, followed each saddle downhill to both its ends by relaxations in short steps, and gave the vibrations, by differences of its forces. Its basis is def2-SVP on H to F, and def2-TZVP on heavier atoms without the main groups' f functions, with diffuse functions on N, chalcogens and halogens. Every structure, vibration and energy here is from DFT or beyond. ", "energies": "Final energies are single points by PySCF, in the def2-TZVPD basis with density fitting, in SMD's continuum of water at 25 °C, with SMD18's radii for Br and I and at least 2 Å for each metal. Elements past Kr have def2's scalar-relativistic core potentials, and there is no other relativity, no spin–orbit coupling and no counterpoise correction. The second continuum is C-PCM, with 1.2 times the van der Waals radii (1.32 Å for H, and at least 2.4 Å for metals) and no surface tensions. The values in a vacuum are on the same structures. There most ions with two or more negative charges don't bind their last electrons, which only the basis holds in. CCSD(T) is a composite estimate of its basis limit in a vacuum, with ωB97M-V's solvation energy added: Hartree–Fock in quadruple zeta, MP2's correlation extrapolated from triple and quadruple zeta (both by PySCF), and Psi4's DLPNO-CCSD(T) less its local MP2 in triple zeta, with its normal cut-offs, but for a tight one on pairs and looser ones on triples. The bases are jun-cc-pV(n+d)Z for H, B to F and Al to Cl, cc-pwCVnZ for the d block, and aug-cc-pwCVnZ less its highest diffuse shell for the heavier p block, with core potentials from Cu on. The d block's outer cores and the heavier p block's d shells are correlated, and other cores are frozen. On 14 small reactions of ours, the local approximation was 0.014 eV (0.6% of their mean size) from canonical CCSD(T) on average, and at most 0.04 eV (3%), and bound every complex a little too weakly.", "charges_and_bond_orders": "Charges, Wiberg's bond orders (both in intrinsic atomic orbitals) and frontier levels are ωB97M-V's in SMD. Atoms are numbered by their lines in that point's own structure, and angles are in degrees.", "free_energies": "A free energy adds to each method's energy the zero-point and thermal terms of a rigid rotor and harmonic oscillator, with Grimme's free-rotor entropy for soft modes, at 1 mol/L. Each state is the lowest arrangement that was found for it, with no symmetry number or entropy of conformers, so values are for one bond. Changes of conformer and of hydrogen bonds, the moves of protons away from an intermediate's centre or within the reactants' and products' complexes, and a metal's uptake of water are all taken to be fast.", "barriers_and_rates": "The barrier is the largest rise in free energy along the path, from the separate reactants, their complex, or any intermediate that is reached before that rise's top. B3LYP-D4, with estimated thermal terms, judges which minima off the path are so reached. But where such a minimum seemed deep enough to raise the barrier, and its way in lay within about 30 kJ/mol of that top, ωB97M-V at 25 °C settles it for all methods. Every method's barrier is along the path that is lowest by ωB97M-V, which needn't be its own lowest. Rates are Eyring's, with no tunnelling or recrossing. The continuum is that of pure water at 25 °C at every temperature, which is a rough stand-in for a hot or concentrated bath, and its own entropy is counted in the energy. Bringing molecules together costs a gas's entropy here, so a barrier from the separate reactants probably grows too fast with temperature, by roughly 15 kJ/mol in 100 K, and these rates give no reliable activation energy."}, "known_errors": "These calculations missed their check against measurements, in every method. On 31 measured rates of molecules in water, ωB97M-V's barriers are 13 kJ/mol (17%) off on average, which is over a hundredfold in rate. It orders 49 of 53 clearly different pairs of molecules' rates rightly, but its differences are about as far off as the measured ones are large. Against 19 etch rates of Si, Ge and their compounds, each taken as one site's barrier, it's 27 kJ/mol (30%) off, and orders only 16 of 21 clear pairs rightly, so it doesn't predict selectivities. Its 22 activation energies are 30 kJ/mol (51%) too low on average. No molecule tested an oxidation, fluoride's attack on Si, or any bond of Si or Ge but Si–O, and nothing tested HfO₂, ZrO₂, a low-k film or any III–V compound but AlN. For Si–O bonds, ωB97M-V's barriers are 13 kJ/mol (19%) too high on average for four methylsiloxanes with H₃O⁺ and OH⁻, but 30 (30%) too low against six etch rates of silica. In our own tests, three new searches in place of the one, with an earlier and less thorough way of following them up, moved 102 barriers by 4 kJ/mol (6%) on average, 13 of them by over 10, and by at most 26. Converging and vibrating the structures again in a triple-zeta basis on every atom moved 21 smaller cases' barriers by 1.2 kJ/mol (1.4%) on average, and by at most 4. The forces leave out the grid's response. Adding it, on a finer grid, moved 34 structures' free energies by 0.3 kJ/mol on average (0.4% of a typical barrier), and by at most 3.", "separate_reactants": {"about": "The zero of every level is the cluster alone at 1 mol/L, and the etchant together with its waters at 1 mol/L, each in the continuum. That leaves out the coming together of HF and H₃O⁺ from a dilute bath, whose free energy is +21 kJ/mol by ωB97M-V at 1 mol/L, from three waters round each.", "cluster": {"centre": "Si2", "centre's_charge": 1.73, "centre's_neighbours": [{"atoms": "Si2–O8", "group": "O(Si), which leaves", "length_ang": 1.667, "bond_order": 0.7, "charge": -1.01, "hydrogen_bonds_accepted": 0}, {"atoms": "Si2–C1", "group": "CH₃", "length_ang": 1.846, "bond_order": 0.82, "charge": -0.93, "angle_from_the_leaving_atom": 109}, {"atoms": "Si2–C3", "group": "CH₃", "length_ang": 1.847, "bond_order": 0.82, "charge": -0.93, "angle_from_the_leaving_atom": 109}, {"atoms": "Si2–O4", "group": "O(Si)", "length_ang": 1.668, "bond_order": 0.7, "charge": -1.01, "hydrogen_bonds_accepted": 0, "angle_from_the_leaving_atom": 105}], "highest_filled_eV": -10.246, "lowest_empty_eV": 0.933}, "etchant_with_its_waters": {"molecules": "HF + H₃O⁺ + 3 H₂O", "highest_filled_eV": -12.274, "imaginary_modes_counted_as_real_per_cm": ["30i"]}}, "mechanism": "direct: no adduct of the new group was found to lie on the path", "lowest_path_found": [{"point": "the reactants' complex", "molecules": "Si₃C₂H₁₀O₃ + HF + H₃O⁺ + 3 H₂O", "free_energy_at_25_C_kJ_per_mol": {"ωB97M-V": 30.8, "PBE0-D3(BJ)": 30.6, "r²SCAN-D4": 32.8, "LC-ωPBE-D3(BJ)": 30.7, "ωB97M-V in C-PCM": 32.8}, "energy_without_thermal_terms_by_ωB97M-V_kJ_per_mol": -32.5, "centre": "Si2", "centre's_charge": 1.7, "centre's_neighbours": [{"atoms": "Si2–O8", "group": "O(Si), which leaves", "length_ang": 1.682, "bond_order": 0.68, "charge": -0.99, "hydrogen_bonds_accepted": 1}, {"atoms": "Si2–C1", "group": "CH₃", "length_ang": 1.839, "bond_order": 0.86, "charge": -0.91, "angle_from_the_leaving_atom": 110}, {"atoms": "Si2–C3", "group": "CH₃", "length_ang": 1.847, "bond_order": 0.83, "charge": -0.92, "angle_from_the_leaving_atom": 109}, {"atoms": "Si2–O4", "group": "O(Si)", "length_ang": 1.678, "bond_order": 0.69, "charge": -0.99, "hydrogen_bonds_accepted": 1, "angle_from_the_leaving_atom": 104}]}, {"point": "saddle 1", "what": "Between the two ends of its descents, Si2–F9 forms, Si2–O8 breaks, H26 moves from O13 to O8, H30 moves from F9 to O12 and H32 moves from O10 to O13.", "unstable_mode_per_cm": "166i", "that_mode_mostly_changes": ["O8–H26", "O13–H26"], "free_energy_at_25_C_kJ_per_mol": {"ωB97M-V": 83.9, "PBE0-D3(BJ)": 88.3, "r²SCAN-D4": 83.5, "LC-ωPBE-D3(BJ)": 87.6, "ωB97M-V in C-PCM": 96.9}, "energy_without_thermal_terms_by_ωB97M-V_kJ_per_mol": 21.1, "centre": "Si2", "centre's_charge": 1.68, "centre's_neighbours": [{"atoms": "Si2–O8", "group": "O(Si), which leaves", "length_ang": 1.919, "bond_order": 0.41, "charge": -0.96, "hydrogen_bonds_accepted": 1}, {"atoms": "Si2–C1", "group": "CH₃", "length_ang": 1.871, "bond_order": 0.82, "charge": -0.9, "angle_from_the_leaving_atom": 91}, {"atoms": "Si2–C3", "group": "CH₃", "length_ang": 1.871, "bond_order": 0.82, "charge": -0.89, "angle_from_the_leaving_atom": 89}, {"atoms": "Si2–O4", "group": "O(Si)", "length_ang": 1.669, "bond_order": 0.71, "charge": -1.0, "hydrogen_bonds_accepted": 0, "angle_from_the_leaving_atom": 93}, {"atoms": "Si2–F9", "group": "F", "length_ang": 1.88, "bond_order": 0.35, "charge": -0.6, "hydrogen_bonds_accepted": 1, "angle_from_the_leaving_atom": 180}], "other_changing_bonds": [{"atoms": "O8–H26", "length_ang": 1.34, "bond_order": 0.3}, {"atoms": "F9–H30", "length_ang": 1.391, "bond_order": 0.21}, {"atoms": "O10–H32", "length_ang": 1.518, "bond_order": 0.2}, {"atoms": "O12–H30", "length_ang": 1.048, "bond_order": 0.61}, {"atoms": "O13–H26", "length_ang": 1.108, "bond_order": 0.53}, {"atoms": "O13–H32", "length_ang": 1.033, "bond_order": 0.64}]}, {"point": "the products' complex", "molecules": "Si₃C₂H₁₁O₃F + H₃O⁺ + 3 H₂O", "free_energy_at_25_C_kJ_per_mol": {"ωB97M-V": 0.4, "PBE0-D3(BJ)": 0.4, "r²SCAN-D4": 1.9, "LC-ωPBE-D3(BJ)": 5.6, "ωB97M-V in C-PCM": 3.3}, "energy_without_thermal_terms_by_ωB97M-V_kJ_per_mol": -66.8, "centre": "Si2", "centre's_charge": 1.77, "centre's_neighbours": [{"atoms": "Si2–O8", "group": "OH(Si), which leaves", "length_ang": 4.904, "bond_order": 0, "charge": -0.89, "hydrogen_bonds_accepted": 1}, {"atoms": "Si2–C1", "group": "CH₃", "length_ang": 1.841, "bond_order": 0.84, "charge": -0.93}, {"atoms": "Si2–C3", "group": "CH₃", "length_ang": 1.839, "bond_order": 0.84, "charge": -0.93}, {"atoms": "Si2–O4", "group": "O(Si)", "length_ang": 1.657, "bond_order": 0.71, "charge": -0.99, "hydrogen_bonds_accepted": 1}, {"atoms": "Si2–F9", "group": "F", "length_ang": 1.643, "bond_order": 0.6, "charge": -0.57, "hydrogen_bonds_accepted": 1}]}], "barrier": {"at_25_C_kJ_per_mol": {"ωB97M-V": 83.9, "PBE0-D3(BJ)": 88.3, "r²SCAN-D4": 83.5, "LC-ωPBE-D3(BJ)": 87.6, "ωB97M-V in C-PCM": 96.9}, "range_over_the_methods_kJ_per_mol": 13.4, "that_range_as_percent_of_ωB97M-V's_barrier": 16, "by_ωB97M-V_it_runs": "from the separate reactants to saddle 1", "its_parts_by_ωB97M-V_kJ_per_mol": {"energy_in_a_vacuum": 43.5, "the_continuum": -22.3, "zero_point_energy": 8.9, "thermal_enthalpy": 0.9, "minus_T_times_entropy": 52.9}, "the_same_rise_by_the_structures'_B3LYP-D4_kJ_per_mol": 95.1}, "rates": [{"celsius": 25, "barrier_by_ωB97M-V_kJ_per_mol": 83.9, "log10_of_the_rate_per_second_with_1_mol_per_L_of_etchant_with_its_parts_together": {"ωB97M-V": -1.9, "PBE0-D3(BJ)": -2.7, "r²SCAN-D4": -1.8, "LC-ωPBE-D3(BJ)": -2.6, "ωB97M-V in C-PCM": -4.2}}, {"celsius": 80, "barrier_by_ωB97M-V_kJ_per_mol": 94.2, "log10_of_the_rate_per_second_with_1_mol_per_L_of_etchant_with_its_parts_together": {"ωB97M-V": -1.1, "PBE0-D3(BJ)": -1.7, "r²SCAN-D4": -1.0, "LC-ωPBE-D3(BJ)": -1.6, "ωB97M-V in C-PCM": -3.0}}], "net_reaction": {"about": "That bond's reaction with the neutral reagent, between separate molecules in the continuum with no explicit water, each at 1 mol/L but for water, which is pure. Against eight measured equilibria, ωB97M-V's net reactions are 28 kJ/mol (109%) too favourable for the four in which HF replaces a borate's OH, and 6 (47%) off on average for the rest. Against the NBS tables (Wagman et al., J. Phys. Chem. Ref. Data 11, Suppl. 2, 1982), ωB97M-V in SMD hydrates a lone HF 14 kJ/mol (43%) too weakly, and a water 4 kJ/mol (16%) too strongly, which by itself makes the side with HF too high.", "smiles": "C[Si]1(C)O[SiH2]O[SiH2]O1 + F >> C[Si](C)(F)O[SiH2]O[SiH2]O", "free_energy_at_25_C_kJ_per_mol": {"ωB97M-V": -23.3, "PBE0-D3(BJ)": -23.0, "r²SCAN-D4": -28.9, "LC-ωPBE-D3(BJ)": -19.4, "CCSD(T)": -20.1, "ωB97M-V in C-PCM": -19.7}, "energy_without_thermal_terms_by_ωB97M-V_kJ_per_mol": -57.2}, "starts_in_the_search": 9191, "series": ["Si(CH₃)₂ in a ring of O and SiH₂, in which what changes is the ring's size", "Si(CH₃)₂–O in the ring Si(CH₃)₂O(SiH₂O)₂ with each etchant"], "structures_ang": {"the separate cluster": ["C -1.811 -0.753 -1.315", "Si -0.518 -0.552 -0.012", "C -0.571 -1.838 1.313", "O 0.989 -0.556 -0.724", "Si 2.221 0.526 -0.805", "O 1.743 1.873 0.025", "Si 0.340 2.256 0.810", "O -0.658 0.959 0.678", "H -1.728 0.039 -2.076", "H -2.819 -0.704 -0.870", "H -1.705 -1.729 -1.816", "H -0.432 -2.843 0.882", "H 0.223 -1.665 2.058", "H -1.544 -1.819 1.831", "H 2.480 0.889 -2.212", "H 3.427 -0.033 -0.163", "H -0.276 3.431 0.163", "H 0.639 2.521 2.232"], "the reactants' complex": ["C 0.081 -1.847 -1.262", "Si -1.008 -0.374 -1.099", "C -2.398 -0.292 -2.312", "O -1.632 -0.298 0.456", "Si -2.172 1.027 1.294", "O -1.578 2.353 0.514", "Si -0.501 2.553 -0.719", "O -0.087 1.027 -1.227", "F 3.307 -1.210 0.070", "O 1.793 -1.028 2.178", "O 1.168 1.436 1.991", "O 2.643 0.602 -1.346", "O -0.445 -2.228 2.110", "H 0.540 -1.866 -2.264", "H 0.882 -1.843 -0.510", "H -0.513 -2.766 -1.138", "H -3.006 0.615 -2.164", "H -3.057 -1.168 -2.200", "H -2.010 -0.282 -3.344", "H -3.645 1.083 1.252", "H -1.669 0.953 2.676", "H 0.713 3.253 -0.271", "H -1.178 3.279 -1.811", "H 0.917 1.865 2.824", "H 2.353 -1.198 1.368", "H 1.546 -0.028 2.146", "H 3.014 -0.436 -0.563", "H 0.910 -1.569 2.116", "H 1.900 1.968 1.639", "H 2.874 0.430 -2.273", "H 1.665 0.739 -1.331", "H -0.985 -1.655 1.523", "H -0.424 -3.096 1.677"], "saddle 1": ["C 0.694 -1.224 -1.034", "Si -0.039 -0.840 0.644", "C -0.036 0.847 1.453", "O -0.655 -2.116 1.524", "Si -2.002 -2.999 1.763", "O -3.289 -2.113 1.227", "Si -3.269 -0.671 0.422", "O -1.745 -0.438 -0.140", "F 1.628 -1.230 1.422", "O 0.628 2.317 -2.232", "O 2.556 2.269 -0.187", "O 3.542 0.037 0.601", "O -1.538 0.977 -2.126", "H -0.068 -1.527 -1.765", "H 1.199 -0.326 -1.428", "H 1.450 -2.019 -0.958", "H 0.885 1.074 2.009", "H -0.188 1.625 0.689", "H -0.888 0.916 2.150", "H -1.938 -4.262 0.997", "H -2.170 -3.266 3.206", "H -3.669 0.394 1.370", "H -4.210 -0.731 -0.717", "H 3.932 -0.432 -0.159", "H 1.277 2.259 -1.493", "H -1.615 0.331 -1.229", "H 0.437 3.262 -2.334", "H 2.115 2.664 0.585", "H 3.249 2.904 -0.436", "H 2.736 -0.529 0.958", "H 3.174 0.938 0.262", "H -0.650 1.505 -2.129", "H -1.536 0.404 -2.913"], "the products' complex": ["C -2.581 2.199 0.407", "Si -1.036 1.952 -0.564", "C -0.340 3.417 -1.431", "O 0.144 1.251 0.365", "Si 0.350 0.587 1.865", "O -0.805 -0.528 2.158", "Si -1.515 -1.973 1.840", "O -0.693 -2.783 0.664", "F -1.361 0.826 -1.716", "O 2.560 0.803 -1.103", "O 2.046 -1.675 -1.516", "O 2.037 -2.919 0.813", "O -0.448 -1.845 -1.911", "H -2.952 1.242 0.809", "H -2.396 2.883 1.251", "H -3.368 2.639 -0.227", "H -1.075 3.835 -2.137", "H 0.569 3.145 -1.990", "H -0.078 4.200 -0.700", "H 0.222 1.643 2.885", "H 1.684 -0.041 1.861", "H -2.870 -1.746 1.303", "H -1.533 -2.741 3.102", "H 1.768 1.105 -0.611", "H 2.392 -2.393 1.549", "H 2.282 -0.684 -1.376", "H 2.572 1.331 -1.918", "H 2.143 -2.142 -0.629", "H -0.690 -2.209 -1.026", "H 2.489 -3.778 0.863", "H 0.278 -2.937 0.783", "H -0.823 -0.945 -1.923", "H 1.028 -1.720 -1.741"]}, "run_times": ["search by a learned potential (OrbMol-v2) plus a model of solvation (33 atoms): 892 s on 32 vCPUs (Intel Xeon).", "convergence of saddles, with the descents to their ends, by B3LYP-D4 in C-PCM water, in PySCF, 3 runs (33 atoms): 471 to 2,364 s each on 16 vCPUs (AMD EPYC).", "relaxation of the lowest candidates by B3LYP-D4 in C-PCM water, in PySCF, 2 runs (33 atoms): 540 to 674 s each on 16 vCPUs (AMD EPYC, Intel Xeon).", "vibrations by B3LYP-D4 in C-PCM water, in PySCF, 3 runs (33 atoms): 1,105 to 1,261 s each on 32 vCPUs (AMD EPYC, Intel Xeon).", "def2-TZVPD single points in PySCF, in four functionals in SMD water, and in ωB97M-V also in C-PCM and a vacuum, 5 runs (33 atoms): 732 to 971 s each on 8 vCPUs (AMD EPYC, Intel Xeon).", "search by a learned potential (OrbMol-v2) plus a model of solvation, 3 runs (15 to 20 atoms): 29 to 392 s each on 16 vCPUs (AMD EPYC).", "relaxation of the lowest candidates by B3LYP-D4 in C-PCM water, in PySCF, 2 runs (18 to 20 atoms): 38 to 240 s each on 8 vCPUs (AMD EPYC).", "vibrations by B3LYP-D4 in C-PCM water, in PySCF, 2 runs (18 to 20 atoms): 244 to 311 s each on 16 vCPUs (AMD EPYC).", "relaxation of the lowest candidates by B3LYP-D4 in C-PCM water, in PySCF, 2 runs (2 to 15 atoms): 12 to 165 s each on 4 vCPUs (AMD EPYC, Intel Xeon).", "vibrations by B3LYP-D4 in C-PCM water, in PySCF, 2 runs (2 to 15 atoms): 7 to 311 s each on 4 vCPUs (AMD EPYC).", "search by a learned potential (OrbMol-v2) plus a model of solvation (2 atoms): 11 s on 4 vCPUs (AMD EPYC).", "def2-TZVPD single points in PySCF, in four functionals in SMD water, and in ωB97M-V also in C-PCM and a vacuum, 4 runs (2 to 20 atoms): 11 to 420 s each on 4 vCPUs (AMD EPYC, Intel Xeon)."]}